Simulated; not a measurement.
{"property": "XPS core-level shifts at a defect", "host": "bixbyite Y₂O₃", "formula": "Y2O3", "space_group": "Ia-3", "defect": "a vacancy of O", "symbol": "v_O(0)", "charge": 0, "series": ["Core-level shifts of the host's atoms around native defects in bixbyite Y₂O₃"], "method": "Every value is calculated by DFT, and not measured, in the plane-wave PAW program VASP 6.6.1. The cell has 160 sites, on a lattice from r²SCAN in our DFT code, with one mean-value k-point, a cutoff of 410 eV and the PAW files O and Y_sv. The start is the lowest state of this charge in an earlier search of many sites, shapes and spins, in r²SCAN and HSE06. Its relaxation is in the meta-GGA r²SCAN, as a closed shell. That state's bonds, charges and core levels are used to choose at most three atoms, within 5.5 Å of the defect. On that structure, r²SCAN, the screened hybrid HSE06 and the GGA PBEsol give each one's binding energy as the difference of two total energies (ΔSCF), without and with a whole core hole. Its electron leaves the cell, the valence electrons relax, and the atoms and the other core electrons are held. The hole has no spin, and there is no spin–orbit coupling. Such an energy holds a constant of the PAW file, so only its shift is given, from a reference in the same supercell. Our own code aligns each cell with the perfect one by its far atoms' core levels, and takes out the potential of a charged defect's images, as Kumagai and Oba's point charges (Phys. Rev. B 89, 195205) in the crystal's calculated static permittivity. Bader charges are from critic2, with the smooth valence density summed in the whole density's basins, so they can differ from all-electron ones. The warm-ups start from neutral atoms' density, which in a charged cell draws a harmless warning from VASP's mixer (BRMIX).", "definitions": "A positive shift is to a higher binding energy. It's that between two peaks of one sample, with one Fermi level, in the limit of few defects. A defect that moves the Fermi level also moves all the peaks together, which isn't counted. A charged defect's own potential is counted, with no screening by free carriers or by a nearby defect of the other sign. The initial-state part is from the Kohn–Sham core level in the ground state, and the screening part is the rest, which is negative where the electrons screen the hole better than at the reference. The final state is the one that an SCF with a closed shell reached, and there are no satellites, widths or intensities. Few atoms lie beside a dilute defect, so a shift doesn't show that its peak could be seen. A small v is a vacancy.", "lab_check": "This method missed its lab check, whose mark was a mean miss of 25%. On 36 shifts of a host's atom with one or two known bonds changed, r²SCAN's mean miss was 0.63 eV, or 56% of the measured shifts' mean size (59% in HSE06 and 52% in PBEsol). Of the 34 that were measured at 0.3 eV or more, it gave 33 the right sign and 1 almost no shift, but it gave the smaller shift of Si–H in silicon the wrong sign. All are lines of O, C, Si, Ge or As, so no metal's line was checked, and none was measured at a lone defect in a bulk crystal. They are of the same bond at a surface, at an interface or in a film, where its strain, screening and charge differ. Our shift was too large in 13 of the 14 where our defect was charged (mostly O–H), and too small in 15 of the 22 where it was neutral. On 6 shifts between two forms of a guest, mostly in heavily doped or implanted samples, r²SCAN's mean miss was 2.55 eV (89%), with every sign right. Most of that miss is from two shifts in SiO₂ between forms of opposite charge, which it made about 2.5 times too large.", "known_error": "In our tests in r²SCAN, a cell about twice as large moved 35 shifts at 16 charged defects by a mean 0.02 eV (1.5% of their mean size) and at most 0.08, and 12 shifts at 6 neutral ones by a mean 0.04 eV (6%) and at most 0.15, at a deep defect in silicon. A cutoff of 600 eV with harder PAW files for the light elements moved 20 shifts by a mean 0.01 eV (0.7%). Like atoms' core levels in the perfect cells differ by up to 0.04 eV, and mostly by under 0.01, so a shift of under 0.1 eV means little. Searching 61 defects again, with three times the random moves, found a lower state at 7 of their 183 stable charges (4%).", "notes": ["In r²SCAN 0.52 electrons lie in Bader basins with no nucleus, in the vacancy or in bonds, and no atom's charge counts them."], "lines": [{"line": "Y 3d", "atom": "Y3", "which": "the Y whose bonds the defect changes most, or one of several such, which is on or near a site of its own, 2.3 Å from the nearest part of the defect", "neighbours_in_r²SCAN": "5 O at 2.22 to 2.35 Å", "Bader_charge_in_r²SCAN_e": 1.93, "against": "the line of Y on the same kind of site in the perfect crystal", "shift_eV": {"r²SCAN": -0.62, "HSE06": -0.65, "PBEsol": -0.53}, "shift_from_the_mean_line_of_all_its_sites_eV": {"r²SCAN": -0.65, "HSE06": -0.67, "PBEsol": -0.55}, "agreement_between_methods": "The three methods agree on the sign. They span 0.12 eV, or 20% of their mean size.", "parts_in_r²SCAN_eV": {"initial_state": -0.06, "screening": -0.56}, "alignment_and_images_included_in_r²SCAN_eV": -0.02, "reference_sites_in_r²SCAN": [{"share": 0.25, "neighbours": "6 O at 2.28 Å", "Bader_charge_e": 2.21, "shift_from_the_mean_eV": 0.08}, {"is_this_atom's": true, "share": 0.75, "neighbours": "6 O at 2.25 to 2.33 Å", "Bader_charge_e": 2.2, "shift_from_the_mean_eV": -0.03}]}, {"line": "O 1s", "atom": "O18", "which": "of the O at and around the defect, the one with the largest initial-state shift, which is on or near a site of its own, 4.6 Å from the nearest part of the defect", "neighbours_in_r²SCAN": "4 Y at 2.25 to 2.34 Å", "Bader_charge_in_r²SCAN_e": -1.46, "against": "the line of O in the perfect crystal", "shift_eV": {"r²SCAN": 0.03, "HSE06": 0.03, "PBEsol": 0.04}, "agreement_between_methods": "The three methods agree that it's within 0.1 eV of zero. They span 0.01 eV.", "parts_in_r²SCAN_eV": {"initial_state": 0.09, "screening": -0.06}, "alignment_and_images_included_in_r²SCAN_eV": -0.02, "reference_sites_in_r²SCAN": [{"neighbours": "4 Y at 2.25 to 2.33 Å", "Bader_charge_e": -1.47}]}], "structure_in_r²SCAN": {"shape": "A 4-fold site of O is empty.", "largest_force_eV_per_Å": 0.02, "triplet_above_the_closed_shell_at_this_structure_and_k_point_eV": 0.87, "nearest_and_most_shifted_atoms": {"columns": "atom, x, y and z (Å from the defect's middle), Bader charge (e), and initial-state shift (eV; O 1s and Y 3d) from its own site in the perfect crystal, or for one of the defect's own atoms from its reference", "rows": ["Y1 -1.185 1.633 -1.060 +1.96 +0.07", "Y2 1.526 -1.415 -1.066 +2.02 +0.05", "Y3 -0.864 -1.421 1.659 +1.93 -0.06", "Y4 1.512 1.287 1.293 +2.06 +0.01", "O5 0.111 2.845 0.443 -1.48 +0.07", "O6 0.450 -2.835 0.342 -1.48 +0.07", "O7 2.840 -0.337 0.447 -1.48 +0.08", "O8 0.451 0.100 2.868 -1.48 +0.03", "O9 -2.337 0.032 -2.110 -1.49 -0.02", "O10 0.439 2.446 -2.426 -1.47 -0.01", "O11 -2.437 -2.443 0.470 -1.48 +0.00", "O12 2.549 0.102 -2.430 -1.47 +0.01", "O13 0.130 -2.441 -2.547 -1.47 +0.00", "O14 -2.780 2.454 0.327 -1.47 -0.02", "O15 -2.440 -0.343 2.794 -1.47 +0.00", "O16 2.989 2.548 0.009 -1.47 +0.02", "O17 2.537 2.438 2.891 -1.46 +0.08", "O18 2.997 -2.766 -2.099 -1.46 +0.09"]}, "primitive_cell_Å": ["5.3045 5.3045 5.3045", "5.3045 -5.3045 -5.3045", "-5.3045 5.3045 -5.3045"], "supercell_matrix": [[-1, 1, 0], [0, -1, 1], [1, 2, 1]], "nearest_image_Å": 15}, "run_times": ["r²SCAN relaxation in VASP, with core levels and a triplet's single point (159 atoms): 1,019 s on 16 vCPUs (Intel Xeon).", "r²SCAN relaxation of the perfect cell in VASP, with core levels and Bader charges (160 atoms): 566 s on 16 vCPUs (AMD EPYC).", "r²SCAN single point in VASP, and its Bader charges in critic2, 2 runs (159 to 160 atoms): 366 to 779 s each on 16 vCPUs (AMD EPYC).", "r²SCAN single points without a core hole and with each, in VASP, from a semilocal warm-up, 3 runs (159 to 160 atoms): 897 to 3,636 s each on 16 vCPUs (AMD EPYC).", "HSE06 single point without a core hole, in VASP, from a semilocal warm-up, 2 runs (159 to 160 atoms): 3,547 to 3,844 s each on 16 vCPUs (AMD EPYC).", "HSE06 single point with a core hole, in VASP, from a semilocal warm-up, 5 runs (159 to 160 atoms): 3,004 to 4,147 s each on 16 vCPUs (AMD EPYC, Intel Xeon).", "PBEsol single points without a core hole and with each, in VASP, from a semilocal warm-up, 3 runs (159 to 160 atoms): 494 to 1,552 s each on 16 vCPUs (AMD EPYC).", "PBEsol single point without a core hole, in VASP, from a semilocal warm-up (160 atoms): 256 s on 16 vCPUs (AMD EPYC)."]}